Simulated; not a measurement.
{"formula": "BaSr3Pd", "space_group": "Cmmm", "property": "one free layer's structure and bands, and the energy to peel it off the crystal", "method": {"name": "r²SCAN+rVV10", "program": "dft", "known_error": "In our tests its exfoliation energies lay within the wide scatter of measurements for three crystals and 35% under the one measurement for a fourth, and of gapless layers only graphene has been compared, whose work function it put 0.3 eV too low."}, "notes": ["Energies are for each Å² that the layer has in the crystal.", "The layer's values leave out spin–orbit coupling.", "The layer was relaxed with about 14 Å of vacuum between its images, keeping its symmetry, and wasn't tested for distortions or unstable vibrations. Its cell is converged to about 0.3% by its stress, with any steps made between relaxations in fixed cells.", "The space group and the ground state are the bulk crystal's, as are the sizes of the errors in the later notes, though their warnings about the method hold for the layer too."], "caution": "Some of these results are doubtful; see the notes after them.", "values": {"exfoliation_energy_meV_per_Å2": 59.9, "exfoliation_energy_meV_per_atom": 447, "layer_band_gap_eV": 0.0, "layer_work_function_eV": 2.45, "layer_magnetic_order": "none", "layer_thickness_between_outermost_nuclei_Å": 6.16, "layer_strain_when_freed_percent": {"least": -3.5, "greatest": -3.1}, "layer_spacing_in_the_crystal_Å": 6.26, "shortest_contact_between_layers_Å": 4.31}, "structure": {"free_layer": {"layer_group_in_its_standard_setting": "p4/mmm", "cell": {"a": 8.354, "b": 8.354, "gamma": 90.0}, "columns": ["element", "x", "y", "height_Å"], "atoms": [["Ba", 0.0, 0.0, -3.078], ["Ba", 0.0, 0.0, 3.078], ["Sr", 0.5, 0.5, -3.006], ["Sr", 0.2511, 0.2511, 0.0], ["Sr", 0.2511, 0.7489, 0.0], ["Sr", 0.7489, 0.2511, 0.0], ["Sr", 0.7489, 0.7489, 0.0], ["Sr", 0.5, 0.5, 3.006], ["Pd", 0.0, 0.0, 0.0], ["Pd", 0.5, 0.5, 0.0]], "relaxed_in": "r²SCAN+rVV10"}, "bulk_crystal": {"cell": {"a": 8.622, "b": 12.518, "c": 8.659}, "sites": [["Ba", "4i", 0, 0.2432, 0], ["Sr", "4j", 0, 0.2604, 0.5], ["Sr", "8o", 0.2463, 0, 0.2566], ["Pd", "2a", 0, 0, 0], ["Pd", "2c", 0.5, 0, 0.5]], "relaxed_in": "r²SCAN+rVV10", "starting_structure": "a calculated one from the Alexandria database"}}, "ground_state": {"method": "r²SCAN+rVV10", "program": "dft", "energy_above_hull_meV_per_atom": 5, "magnetic_order": "none"}, "notes_on_the_results": {"notes": ["Those differ slightly, which adds to the error of any difference between the runs, and can by itself fail a check.", "The shortest contact between the crystal's layers is Ba–Ba, which may be partly a chemical bond, unlike those in the van der Waals crystals of our tests."]}, "run_times": {"this_property": ["r²SCAN+rVV10 single point, 5 runs (10 atoms, 539 k-points): 34 s to 2.2 min each on 16 vCPUs (Intel Xeon), summing to 5.4 min.", "r²SCAN+rVV10 single point, 3 runs (10 atoms, 49 k-points, cell with vacuum): from 54 s to 4.5 min (spin-polarised) on 16 vCPUs (Intel Xeon), summing to 9.1 min.", "r²SCAN+rVV10 single point (10 atoms, 49 k-points, cell with vacuum): 4.2 min on 4 vCPUs (Intel Xeon).", "r²SCAN+rVV10 relaxation in a fixed cell, 6 runs (10 atoms, 49 k-points, cell with vacuum): from 1.9 min to 4.2 min (both of those: 4 steps) on 16 vCPUs (Intel Xeon), summing to 16 min.", "r²SCAN+rVV10 single point with band energies (10 atoms, 49 k-points, bands at 26 k-points, cell with vacuum): 90 s on 16 vCPUs (Intel Xeon).", "Together these used 8.7 vCPU-hours."]}}